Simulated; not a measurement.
{"formula": "ZnAs", "space_group": "Pbca", "property": "band gap", "method": {"name": "HSE06, without phonons or spin–orbit coupling, but for the values that name the coupling", "program": "dft"}, "notes": ["HSE06's band edges were sought on its k-mesh, at points where the ground state's bands lie at or near their edges, and where its own levels pointed to a narrower gap. So a place that symmetry doesn't fix is usually taken from those bands, and is only rough.", "Coordinates of k are in the reciprocal axes of the conventional cell."], "values": {"band_gap_eV": 0.9, "gap_type": "indirect", "valence_top_at": "near k = (0.45, 0, 0)", "conduction_bottom_at": "near k = (0.28, 0.24, 0.12)", "least_direct_gap_eV": 1.39, "least_direct_gap_at": "near k = (0.34, 0.13, 0)", "band_gap_with_spin_orbit_eV": 0.89}, "measured": ["Measured: band gap 0.9 eV (diffuse reflectance)."], "structure": {"cell": {"a": 5.676, "b": 7.24, "c": 7.563}, "sites": [["Zn", "8c", 0.0361, 0.1149, 0.1333], ["As", "8c", 0.1367, 0.5738, 0.8991]], "relaxed_in": "r²SCAN", "starting_structure": "a measured one from the Crystallography Open Database"}, "ground_state": {"method": "r²SCAN", "program": "dft", "energy_above_hull_meV_per_atom": 23, "band_gap_eV": 0.62, "magnetic_order": "none"}, "notes_on_the_results": {"notes": ["At their nearest, the two edges' k-points lie 0.30 Å⁻¹ apart.", "The gap with spin–orbit coupling is HSE06's, less the 0.01 eV that the coupling takes from the gap in r²SCAN on this structure."], "on_the_method": {"known_error": "In our tests on 27 semiconductors to which it gave under 1 eV, HSE06 missed the measured gap by 0.2 eV on average."}}, "run_times": {"this_property": ["HSE06 single point with band energies (16 atoms, 54 k-points, bands at 7 k-points): 54 s on 16 vCPUs (AMD EPYC).", "r²SCAN+SOC single point with band energies (16 atoms, 48 k-points, with a search for the band edges over many further k-points): 24 s on 16 vCPUs (AMD EPYC).", "Together these used 21 vCPU-minutes.", "Of these, the runs added for a study of the band edges with spin–orbit coupling (methods run: r²SCAN+SOC) used 6.4 vCPU-minutes.", "A calculation may also rest on runs that weren't added for it."]}}